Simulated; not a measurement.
{"formula": "Si(SeO3)2", "space_group": "P2_1/c", "property": "spin–orbit splittings at the band edges", "method": {"name": "r²SCAN with spin–orbit coupling", "program": "dft", "known_error": "In our tests on 11 semiconductors with no atom heavier than tellurium, r²SCAN's split-off energies were typically 5% under the measured ones (in Carrier and Wei, arXiv:cond-mat/0403409), while its gaps are usually too narrow, and its spin splittings have had only one test against measurement (Sakano et al., arXiv:1205.3005)."}, "notes": ["The bands, and so the gap, were made self-consistent with spin–orbit coupling, with no atom moved.", "The crystal has an inversion, which with time reversal keeps every level twofold, so no band's spins are split.", "Coordinates of k are in the reciprocal axes of the conventional cell.", "The remaining notes are on the crystal's structure and ground state.", "The gap in r²SCAN is typically 20 to 30% too narrow, by our tests."], "structure": {"cell": {"a": 4.935, "b": 6.751, "c": 8.587, "beta": 124.29}, "sites": [["Si", "2a", 0, 0, 0], ["Se", "4e", 0.3013, 0.165, 0.788], ["O", "4e", 0.1897, 0.0913, 0.2333], ["O", "4e", 0.2688, 0.154, 0.9777], ["O", "4e", 0.2855, 0.7026, 0.5889]], "relaxed_in": "r²SCAN", "starting_structure": "a guess, made by putting other elements into another crystal's structure, and relaxing or resizing it with learned potentials"}, "values": {"r²SCAN_gap_without_the_coupling_eV": 5.09, "r²SCAN_gap_with_the_coupling_eV": 5.08, "valence_top_at": "near k = (0, 0.25, 0)", "conduction_bottom_at": "zone-boundary point k = (0.5, 0, 0)", "valence_spin_splitting_meV": 0, "valence_spin_splitting_coefficient_α_eV_Å": 0, "conduction_spin_splitting_meV": 0, "conduction_spin_splitting_coefficient_α_eV_Å": 0}, "ground_state": {"method": "r²SCAN", "program": "dft", "energy_above_hull_meV_per_atom": 13, "magnetic_order": "none"}, "notes_on_the_results": {"notes": ["Without the coupling, neither edge is a threefold level that lies clear of the other bands, so no split-off energy is given."]}, "run_times": {"this_property": ["r²SCAN+SOC single point with band energies (18 atoms, 40 k-points, with a search for the band edges over many further k-points): 14 s on 16 vCPUs (AMD EPYC)."]}}